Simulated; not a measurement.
{"formula": "AgFe2GaTe4", "space_group": "I-42m", "property": "orbital make-up of the electronic states", "method": {"name": "r²SCAN+rVV10, with Löwdin's projections of the states", "program": "our DFT code", "known_error": "In our tests on 61 crystals, our DFT code and VASP agreed within 0.05 eV on a centre and 1 point on a share nine times in ten, but another choice of orbitals often changes a share by 10 to 60% of itself, and typically moves a centre by 0.1 eV, or by 0.3 for an early metal's d and 0.7 for a metal's p."}, "notes": ["Our DFT code projects the states on free atoms' orbitals, made orthogonal by Löwdin's method, and our own script averages over energy, so counts and shares are approximate.", "A shell's centre is the mean energy of the middle 80% of its filled states, over all its element's atoms, and its marks are the means around their 10% and 90% points. Its count includes its share of the bonds, so a formally empty shell has one too.", "Energies are from the valence-band top, and states are counted down to −12 eV, or −17 for Ga 4s, Ga 4p, Te 5s and Te 5p. A shell may have gaps between its marks, so its centre is a mean and needn't be a level. Weight in a distant band can pull a mark far out, and the centre too.", "The shares of the highest filled and the lowest empty state are means over any states that are degenerate with them. Those within 0.3 eV can differ, since a flatter band nearby can outweigh that state.", "The rest of the states lies in shells that aren't named, such as most elements' outer s, or in no orbital, as between the atoms. Most metals' empty p shells aren't projected on, so their neighbours' counts and shares take in part of that weight.", "These states are calculated without spin–orbit coupling, which would split Te 5p.", "The remaining notes are on the crystal's structure and ground state.", "r²SCAN's large moments can open a gap in a chalcogenide or pnictide of Fe, Co or Ni that is really a metal, as FeSe is, though a real gap may also be over twice as wide.", "r²SCAN+rVV10 can choose the wrong magnetic order, or give one to a crystal that really has none."], "structure": {"cell": {"a": 6.135, "c": 12.218}, "sites": [["Ag", "2a", 0, 0, 0], ["Fe", "4d", 0, 0.5, 0.25], ["Ga", "2b", 0, 0, 0.5], ["Te", "8i", 0.2411, 0.2411, 0.3698]], "relaxed_in": "r²SCAN+rVV10", "starting_structure": "a calculated one from the Materials Project"}, "values": {"filled_shells": {"Ag 4d": {"electrons_per_atom": 9.9, "centre_eV": -4.22, "lower_mark_eV": -4.9, "upper_mark_eV": -2.4}, "Fe 3d": {"electrons_per_atom": 6.5, "centre_eV": -3.18, "lower_mark_eV": -4.6, "upper_mark_eV": -0.6}, "Ga 4s": {"electrons_per_atom": 1.2, "centre_eV": -7.37, "lower_mark_eV": -12.2, "upper_mark_eV": -3.4}, "Ga 4p": {"electrons_per_atom": 1.9, "centre_eV": null, "lower_mark_eV": null, "upper_mark_eV": -1.7}, "Te 5s": {"electrons_per_atom": 1.7, "centre_eV": -11.6, "lower_mark_eV": -12.2, "upper_mark_eV": -8.7}, "Te 5p": {"electrons_per_atom": 4.6, "centre_eV": -3.05, "lower_mark_eV": -5.3, "upper_mark_eV": -1.1}}, "shares_within_0.3_eV_of_the_valence_band_top_percent": {"Fe 3d": 72, "Te 5p": 17, "Ga 4p": 3, "Ag 4d": 2, "Ga 4s": 1, "Te 5s": 1, "the rest": 4}, "shares_within_0.3_eV_of_the_conduction_band_bottom_percent": {"Fe 3d": 84, "Te 5p": 5, "Ga 4s": 1, "Ga 4p": 1, "Te 5s": 1, "the rest": 7}, "shares_of_the_highest_filled_state_percent": {"Fe 3d": 64, "Te 5p": 24, "Ga 4p": 4, "Ag 4d": 3, "Te 5s": 1, "the rest": 5}, "shares_of_the_lowest_empty_state_percent": {"Fe 3d": 83, "Ga 4s": 4, "Te 5p": 3, "Te 5s": 1, "the rest": 9}}, "ground_state": {"method": "r²SCAN+rVV10", "program": "our DFT code", "energy_above_hull_meV_per_atom": 83, "magnetic_order": "antiferromagnetic"}, "notes_on_the_results": {"notes": ["Part of Ga 4p lies far down, among the s bands, which pull its lower mark down to −11.6 eV, and can pull its centre too, which comes out at −5.27 eV, so neither is given as a value."]}, "run_times": {"this_property": ["Our DFT code, r²SCAN+rVV10 single point with density of states (16 atoms, 4×4×4 k-mesh, 448-point k-mesh for the density of states, spin-polarised): 3.8 min on 16 vCPUs (AMD EPYC)."]}}